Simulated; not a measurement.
{"formula": "La2CoGa2", "space_group": "C2/m", "property": "orbital make-up of the electronic states", "method": {"name": "r²SCAN, with Löwdin's projections of the states", "program": "our DFT code", "known_error": "In our tests on 61 crystals, our DFT code and VASP agreed within 0.05 eV on a centre and 1 point on a share nine times in ten, but another choice of orbitals often changes a share by 10 to 60% of itself, and typically moves a centre by 0.1 eV, or by 0.3 for an early metal's d and 0.7 for a metal's p."}, "notes": ["Our DFT code projects the states on free atoms' orbitals, made orthogonal by Löwdin's method, and our own script averages over energy, so counts and shares are approximate.", "A shell's centre is the mean energy of the middle 80% of its filled states, over all its element's atoms, and its marks are the means around their 10% and 90% points. Its count includes its share of the bonds, so a formally empty shell has one too.", "Energies are from the Fermi level, and states are counted down to −12 eV, or −17 for La 5d, Ga 4s and Ga 4p. A shell may have gaps between its marks, so its centre is a mean and needn't be a level. Weight in a distant band can pull a mark far out, and the centre too.", "Densities of states are of both spins, and are converged to about 5%, except beside narrow peaks and in dips. Those at the Fermi level are averaged over about 0.1 eV, so beside a steep edge they take in its tail.", "The rest of the states lies in shells that aren't named, such as most elements' outer s, or in no orbital, as between the atoms. Most metals' empty p shells aren't projected on, so their neighbours' counts and shares take in part of that weight.", "The d shell of La is wide enough to take in part of the neighbours' states, so its weight in the filled states and at the Fermi level can be too high.", "The f shell of La is empty in the free atom, so its count is mixed in from other states, and its weight in the filled states and at the Fermi level depends much on the projection.", "The remaining notes are on the crystal's structure and ground state.", "r²SCAN puts the magnetic metals Cr, Fe and Co too low in energy beside many of their compounds, so one that has been made can seem unstable, most of all where that element is among its competing phases.", "r²SCAN can give a metal moments that are too large, or that the real one lacks, and can choose the wrong order."], "caution": "The crystal's structure or ground state is in some doubt; see the notes after the results.", "values": {"filled_shells": {"La 5d": {"electrons_per_atom": 2.3, "centre_eV": -1.85, "lower_mark_eV": -5.9, "upper_mark_eV": -0.3}, "La 4f": {"electrons_per_atom": 0.2, "centre_eV": -1.21, "lower_mark_eV": -3.9, "upper_mark_eV": -0.2}, "Co 3d": {"electrons_per_atom": 7.7, "centre_eV": -2.1, "lower_mark_eV": -3.3, "upper_mark_eV": -0.8}, "Ga 4s": {"electrons_per_atom": 1.2, "centre_eV": -6.31, "lower_mark_eV": -7.6, "upper_mark_eV": -3.5}, "Ga 4p": {"electrons_per_atom": 2.2, "centre_eV": -1.96, "lower_mark_eV": -5.0, "upper_mark_eV": -0.5}}, "states_at_the_fermi_level_per_eV_per_atom": 0.6, "mean_states_per_eV_per_atom_in_ranges_from_the_fermi_level": {"−1.5 to 0 eV": 0.97, "−0.3 to 0 eV": 0.67, "0 to 0.3 eV": 0.67, "0 to 1.5 eV": 0.84}, "shares_at_the_fermi_level_percent": {"La 5d": 44, "Ga 4p": 23, "Co 3d": 18, "La 4f": 6, "Ga 4s": 2, "the rest": 7}, "states_at_the_fermi_level_per_eV_per_atom_of_its_element": {"La 5d": 0.66, "La 4f": 0.088, "Co 3d": 0.53, "Ga 4s": 0.026, "Ga 4p": 0.35}}, "structure": {"cell": {"a": 10.587, "b": 4.604, "c": 10.367, "beta": 115.11}, "sites": [["La", "4i", 0.0924, 0, 0.3921], ["La", "4i", 0.3306, 0, 0.8248], ["Co", "4i", 0.3421, 0, 0.1174], ["Ga", "4i", 0.0937, 0, 0.9409], ["Ga", "4i", 0.3843, 0, 0.3717]], "relaxed_in": "r²SCAN", "starting_structure": "a calculated one from the Alexandria database"}, "ground_state": {"method": "r²SCAN", "program": "our DFT code", "energy_above_hull_meV_per_atom": 87, "magnetic_order": "antiferromagnetic"}, "notes_on_the_results": {"notes": ["Within 1.5 eV of the Fermi level the density of states, per eV and atom and averaged over about 0.1 eV, is highest (1.29) at −1.15 eV. Within 1.5 eV of the Fermi level it is lowest (0.60) at the Fermi level.", "The remaining notes are on the crystal's structure and ground state.", "In its magnetic order, a distortion shifts atoms by up to 0.05 Å, which is averaged out in the structure that is given."]}, "run_times": {"this_property": ["Our DFT code, r²SCAN single point with density of states (40 atoms, 100 k-points, 448-point k-mesh for the density of states, spin-polarised): 23 min on 16 vCPUs (Intel Xeon)."]}}